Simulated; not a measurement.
{"formula": "Mn2NiIr9", "space_group": "P4/mmm", "property": "Mössbauer parameters", "of": {"nucleus": "193Ir"}, "method": {"name": "r²SCAN", "program": "dft", "known_error": "These runs use the DFT code's usual PAW data, as the ground state did."}, "notes": ["The hyperfine field rests on the calculated magnetic order, leaves out its orbital and dipolar parts, which can be as large, and isn't given as a value. It has hardly been tested at this nucleus, and may be several times off.", "Spin–orbit coupling is left out, which can move the gradients at and beside Ir. In our tests it moved some heavy elements' by next to nothing, and Bi's in Bi₂Se₃ by over half.", "The gradients are those of the magnetic state, whose order, uneven filling of the orbitals or slight distortion can give a site a gradient or an asymmetry that the structure's symmetry forbids.", "The remaining notes are on the crystal's structure and ground state.", "r²SCAN can give a metal moments that are too large, or that the real one lacks, and can choose the wrong order."], "caution": "Some of these results are doubtful; see the notes after them.", "values": {"sites": {"Ir1": {"isomer_shift_mm_per_s": 0.38, "quadrupole_splitting_mm_per_s": -1.21, "Vzz_1e21_V_per_m2": -7.87, "asymmetry": 0, "Vzz_axis": "along c", "contact_hyperfine_field_T": null}, "Ir2": {"isomer_shift_mm_per_s": 0.43, "quadrupole_splitting_mm_per_s": -0.44, "Vzz_1e21_V_per_m2": -2.84, "asymmetry": 0.27, "Vzz_axis": "at right angles to c", "contact_hyperfine_field_T": null}, "Ir3": {"isomer_shift_mm_per_s": 0.45, "quadrupole_splitting_mm_per_s": -1.23, "Vzz_1e21_V_per_m2": -7.97, "asymmetry": 0, "Vzz_axis": "along c", "contact_hyperfine_field_T": null}, "Ir4": {"isomer_shift_mm_per_s": 0.42, "quadrupole_splitting_mm_per_s": -1.23, "Vzz_1e21_V_per_m2": -7.94, "asymmetry": 0.13, "Vzz_axis": "at right angles to c", "contact_hyperfine_field_T": null}}, "mean_isomer_shift_mm_per_s": 0.42}, "structure": {"cell": {"a": 3.807, "c": 11.409}, "sites": [["Mn", "2g", 0, 0, 0.3301], ["Ni", "1a", 0, 0, 0], ["Ir", "1c", 0.5, 0.5, 0], ["Ir", "2e", 0, 0.5, 0.5], ["Ir", "2h", 0.5, 0.5, 0.3334], ["Ir", "4i", 0, 0.5, 0.1649]], "relaxed_in": "r²SCAN", "starting_structure": "a calculated one from the Alexandria database"}, "ground_state": {"method": "r²SCAN", "program": "dft", "energy_above_hull_meV_per_atom": 47, "magnetic_order": "antiferromagnetic"}, "notes_on_the_results": {"notes": ["The parameters are for atoms at rest. Velocities are for the γ ray of 73 keV. The splitting has the sign of eQVzz, for the ground level's tabulated quadrupole moment Q of +751 mb (Stone, IAEA, INDC(NDS)-0833, 2021). A site's number counts its element's sites in the structure's order.", "At Ir1 the calculation gives a contact hyperfine field of size 6.8 T.", "At Ir2, a coarser mesh of k-points changes the quadrupole splitting by 0.04 mm/s.", "At Ir2 the calculation gives a contact hyperfine field of zero.", "At Ir3 the calculation gives a contact hyperfine field of size 48.8 T.", "At Ir4, a coarser mesh of k-points changes the quadrupole splitting by 0.07 mm/s.", "At Ir4 the calculation gives a contact hyperfine field of size 34.2 T.", "By Löwdin's projections in the DFT code, Ir1's d orbitals hold 7.90 electrons, and dxy + dx²−y² − (dxz + dyz)/2 − dz² is +0.07, with z along the axis of Vzz; Ir3's d orbitals hold 7.95 electrons, and dxy + dx²−y² − (dxz + dyz)/2 − dz² is +0.08, with z along the axis of Vzz; Ir4's d orbitals hold 7.93 electrons, and dxy + dx²−y² − (dxz + dyz)/2 − dz² is +0.06, with z along the axis of Vzz. These counts move charge from anions to cations, so they compare only between sites with like neighbours, and to about 0.03 electron. A positive imbalance makes Vzz more positive, but uneven p orbitals, which aren't counted, often outweigh it.", "The isomer shift is against Ir metal, from the density at the nucleus by a straight line that is fitted to the measured shifts of 7 sites. So few sites make the known error itself unsure, and five of them are complex ions, which we calculated in salts of our own choice."]}, "run_times": {"this_property": ["r²SCAN single point with electric field gradients (24 atoms, 576 k-points, spin-polarised): 2.3 min on 16 vCPUs (Intel Xeon).", "r²SCAN single point with electric field gradients on a coarser k-mesh as a check (24 atoms, 324 k-points, spin-polarised): 2.4 min on 16 vCPUs (Intel Xeon).", "r²SCAN single point (24 atoms, 324 k-points, spin-polarised): 61 s on 16 vCPUs (AMD EPYC).", "Together these used 91 vCPU-minutes."]}}